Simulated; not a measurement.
{"formula": "Rb3Ag2CeF9", "space_group": "P-3m1", "property": "refractive index and optical absorption", "method": {"name": "r²SCAN by independent particles, moved to HSE06's gap, without excitons, local fields, phonons or spin–orbit coupling", "program": "dft", "known_error": "In our tests on 54 crystals with direct gaps over 1.2 eV, it missed the refractive index measured below the gap by 3% on average, while Abbe numbers were about a quarter too high, and absorption near the edge was often only half the measured."}, "notes": ["The onsets share the error of HSE06's gap. In our three tests on gaps that end in an empty f level, HSE06 without spin–orbit coupling lay 0 to 1.1 eV above the measured optical gap.", "The remaining notes are on the crystal's structure and ground state.", "r²SCAN puts Cu's and Ag's filled d levels too high, so such a compound's gap is typically 1 to 2 eV too narrow, and can close."], "caution": "Some of these results are doubtful; see the notes after them.", "structure": {"cell": {"a": 6.345, "c": 8.43}, "sites": [["Rb", "1a", 0, 0, 0], ["Rb", "2d", "1/3", "2/3", 0.2443], ["Ag", "2d", "1/3", "2/3", 0.8303], ["Ce", "1b", 0, 0, 0.5], ["F", "3e", 0.5, 0, 0], ["F", "6i", 0.1565, 0.8435, 0.6586]], "relaxed_in": "r²SCAN", "starting_structure": "a calculated one from the Alexandria database"}, "values": {"refractive_index_at_long_wavelengths": 1.84, "electronic_permittivity": 3.4, "refractive_index_at_589_nm": 2.51, "refractive_index_at_589_nm_by_polarisation": {"across c": 2.12, "along c": 3.15}, "birefringence_at_long_wavelengths": 0.115, "birefringence_at_589_nm": 1.033, "abbe_number": null, "onset_of_direct_absorption_at_1_per_μm_eV": 1.34, "onset_above_band_gap_eV": 0.0, "onset_of_direct_absorption_at_10_per_μm_eV": 1.95, "direct_absorption_at_589_nm_per_μm": 60, "efficiency_of_an_ideal_solar_cell_0.5_μm_thick_by_direct_absorption_percent": 21.5}, "ground_state": {"method": "r²SCAN", "program": "dft", "energy_above_hull_meV_per_atom": 82, "magnetic_order": "none"}, "notes_on_the_results": {"notes": ["Every transition is moved up by 1.16 eV, which makes the least direct gap 1.34 eV, as in HSE06. That is also its band gap.", "The transition across r²SCAN's least direct gap, at H, is forbidden or nearly so: its Kane energy 2|p|²/m is under 0.01 eV. No transition at that point up to 3.0 eV higher has a mean Kane energy of 1 eV.", "The polarisations' onsets lie close together: their spread, from where one reaches 1 per μm to where all do, is 0.01 eV.", "Up to 8 eV, the mean ε₂, smoothed by 0.1 eV, has peaks of 7.7 at 2.1 eV, 1.5 at 3.0 eV, 0.83 at 6.1 eV and 1.1 at 7.3 eV.", "Light of 589 nm lies above the direct gap, so the index there is the real part of a complex one, which we haven't tested and which can change fast with the wavelength. The mean index doesn't rise from 656 nm to 486, where it is 2.88 and 0.84, so it has no Abbe number.", "Sunlight (AM1.5G) offers 35.1 mA/cm² above the band gap of 1.34 eV, of which a film 500 nm thick on a mirror, with no reflection at its front, absorbs 22.7. With only the radiative loss of a perfect absorber with that gap, a film's efficiency would be 21.5%. That is as uncertain as the absorption near the edge.", "The shift exceeds the gap that it corrects, so the strength of the absorption near the edge is uncertain. r²SCAN misplaces the f levels of Ce, so the transitions from or to them are unreliable.", "Spin–orbit coupling, which is left out, narrows the least direct gap by 0.11 eV, and may move the onsets by as much."]}, "run_times": {"this_property": ["HSE06 single point (15 atoms, 72 k-points): 46 s on 16 vCPUs (AMD EPYC).", "r²SCAN single point with independent-particle optics (15 atoms, 144 k-points, 140 bands, k·p interpolation between the k-points): 71 s on 4 vCPUs (Intel Xeon).", "r²SCAN single point with independent-particle optics (15 atoms, 144 k-points, 1 k-point for the optics, 31 empty bands): 46 s on 4 vCPUs (Intel Xeon).", "Together these used 20 vCPU-minutes."]}}